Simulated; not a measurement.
{"formula": "Sr6Te5Se", "space_group": "C2/m", "property": "dielectric response", "method": {"name": "r²SCAN perturbation theory for the field, and r²SCAN+rVV10 finite displacements for the vibrations, at 0 K", "program": "dft", "known_error": "In our tests against measurements, in r²SCAN, electronic permittivities of main-group and closed-shell compounds were typically 4% too high (65 crystals), and static ones under 20 were 4% off (85, mostly measured at room temperature)."}, "notes": ["The indices and the reflectance, at normal incidence, hold well below the gap and above the vibrations, and the polarisability is by Clausius and Mossotti's relation. A single permittivity is a mean over directions, and the single index and the reflectance follow from the mean electronic permittivity. The principal indices are listed lowest first, and the birefringence is their spread.", "Tensors have x along a and y in the plane of a and b, and a Born tensor is that of the atom at its site's listed position, with a row for each direction of the field. An element's sites are numbered in the structure's order.", "The listed frequencies are harmonic, at Γ and transverse, with each degenerate set given once. Stability away from Γ wasn't calculated.", "The values leave out spin–orbit coupling.", "The remaining notes are on the crystal's structure and ground state.", "The gap in r²SCAN+rVV10 is typically 20 to 30% too narrow, by our tests.", "With spin–orbit coupling a gap in r²SCAN+rVV10 is usually too narrow, so it needn't be nearer the real one than the gap without."], "values": {"static_permittivity": 10.4, "electronic_permittivity": 5.28, "ionic_permittivity": 5.12, "refractive_index": 2.3, "principal_refractive_indices": [2.298, 2.298, 2.298], "birefringence": 0.001, "reflectance_below_the_gap": 0.155, "electronic_polarisability_Å3_per_formula_unit": 60.5, "static_permittivity_tensor": [[10.4, 0, 0], [0, 10.4, 0], [0, 0, 10.4]], "electronic_permittivity_tensor": [[5.28, 0, 0], [0, 5.28, 0], [0, 0, 5.28]], "born_charges_e": [{"site": "Sr1", "mean": 2.36, "tensor": [[2.33, 0, 0.03], [0, 2.39, 0], [0.03, 0, 2.35]]}, {"site": "Sr2", "mean": 2.36, "tensor": [[2.37, 0.03, -0.01], [0.03, 2.34, 0.03], [-0.01, 0.03, 2.36]]}, {"site": "Te1", "mean": -2.33, "tensor": [[-2.34, 0, -0.04], [0, -2.32, 0], [-0.04, 0, -2.34]]}, {"site": "Te2", "mean": -2.33, "tensor": [[-2.32, 0, 0.02], [0, -2.33, 0], [0.02, 0, -2.34]]}, {"site": "Te3", "mean": -2.32, "tensor": [[-2.33, 0, 0], [0, -2.33, 0], [0, 0, -2.3]]}, {"site": "Se", "mean": -2.51, "tensor": [[-2.51, 0, 0], [0, -2.51, 0], [0, 0, -2.53]]}], "infrared_active_frequencies_cm-1": [72, 75, 77, 83, 92, 92, 99, 103, 112, 115, 117, 119, 122, 123, 132, 133, 134, 136], "permittivity_that_each_adds": [0.01, 0.01, 0.02, 0.08, 0.01, 0.03, 0.21, 0.21, 0.29, 0.08, 0.1, 0.61, 0.82, 0.94, 0.36, 0.48, 0.68, 0.19], "other_optical_frequencies_cm-1": [66, 70, 72, 76, 92, 93, 99, 101, 111, 111, 128, 129, 137, 137, 155], "highest_polar_longitudinal_frequency_cm-1": 174}, "structure": {"cell": {"a": 8.083, "b": 13.996, "c": 8.078, "beta": 109.49}, "sites": [["Sr", "4i", 0.259, 0, 0.7451], ["Sr", "8j", 0.2429, 0.3385, 0.7443], ["Te", "2a", 0, 0, 0], ["Te", "4g", 0, 0.3309, 0], ["Te", "4h", 0, 0.1664, 0.5], ["Se", "2d", 0, 0.5, 0.5]], "relaxed_in": "r²SCAN+rVV10", "starting_structure": "a calculated one from the Alexandria database"}, "ground_state": {"method": "r²SCAN+rVV10", "program": "dft", "energy_above_hull_meV_per_atom": 11, "magnetic_order": "none"}, "notes_on_the_results": {"notes": ["Of the 5.12 that the ions add to the mean permittivity, 0.94 comes from the vibration at 123 cm⁻¹ (kinetic energy 41% Sr, 36% Se and 23% Te), 0.82 from that at 122 cm⁻¹ (67% Sr and 23% Se) and 0.68 from that at 134 cm⁻¹ (62% Sr and 38% Te). The lowest vibration that adds 0.1 or more is at 99 cm⁻¹ (62% Te, 24% Sr and 14% Se), and adds 0.21. The polar vibrations' mean frequency, weighted by what each adds and taken over inverse squares, is 120 cm⁻¹.", "The lowest optical vibration's kinetic energy is 59% Te and 41% Sr, and the highest one's 99% Sr.", "The structure's symmetry forbids piezoelectricity."]}, "run_times": {"this_property": ["r²SCAN+rVV10 finite-difference Γ-point phonons with their ground state (12 atoms, 36 k-points): 2.5 min on 16 vCPUs (Intel Xeon).", "r²SCAN DFPT permittivity and Born charges with their ground state (12 atoms, 36 k-points, further k-points of its own for the field's response): 31 s on 16 vCPUs (AMD EPYC).", "Together these used 47 vCPU-minutes."]}}